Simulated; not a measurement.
{"formula": "B6P", "space_group": "R-3m", "property": "sound speeds, the Debye temperature, and rough estimates of the thermal conductivity", "method": {"name": "Christoffel's equation for sound, starting from the crystal as relaxed in revPBE", "program": "dft", "run_in": "revPBE", "by_quantity": ["Debye temperature, longitudinal speed of sound, transverse speed of sound: revPBE, from the elastic constants"], "in_general": "The elastic constants, from strained cells in the ground state's own method, give the speeds and the Debye temperature. Cahill's model gives the conductivity of a glass, and Slack's formula a rough one for the crystal, with no scattering calculated and the anharmonicity guessed from Poisson's ratio. In our test on 51 measured crystals, with r²SCAN's elastic constants, Slack's was typically off by a factor of 2.6, either way. The ground state's own program gives the stresses. Our own scripts fit the elastic constants to them, and apply the published formulas."}, "structure": {"cell": {"a": 6.019, "c": 11.913}, "sites": [["B", "18h", 0.1046, 0.8954, 0.3826], ["B", "18h", 0.1554, 0.8446, 0.5285], ["P", "6c", 0, 0, 0.0949]], "relaxed_in": "revPBE", "starting_structure": "a calculated one from the Materials Project"}, "values": {"longitudinal_sound_speed_of_a_polycrystal_in_km/s": 13.18, "shear_sound_speed_of_a_polycrystal_in_km/s": 8.57, "Debye_mean_of_the_sound_speeds_in_km/s": 9.4, "highest_sound_speed_in_any_direction_in_km/s": 13.49, "lowest_sound_speed_in_any_direction_in_km/s": 8.36, "acoustic_impedance_of_a_polycrystal_in_MRayl": 33.7, "Debye_temperature_from_the_elastic_constants_in_K": 1350, "least_lattice_thermal_conductivity_at_300_K_by_Cahill's_model_in_W/(m_K)": 1.79, "lattice_thermal_conductivity_at_300_K_by_Slack's_formula_in_W/(m_K)": 120.0}, "notes_on_the_results": {"notes": ["Sound, from the elastic constants by the DFT code's revPBE: in a polycrystal 13.18 km/s lengthwise and 8.57 in shear, from a bulk modulus of 194 GPa, a shear modulus of 188 GPa and a density of 2.55 g/cm³. Its acoustic impedance is 33.7 MRayl.", "The three waves' speeds in km/s are 13.41, 8.80 and 8.48 along a; 12.44, 8.70 and 8.70 along c. Over all directions they range from 8.36 to 13.49.", "Debye temperature: 1350 K, from a mean speed of 9.40 km/s, which is over the single crystal's directions and weights the slowest waves most.", "Cahill's model gives 1.79 W/(m K) at 300 K for the conductivity that its lattice would have as a glass, which is roughly the least that it could have.", "Slack's formula gives 120 W/(m K) at 300 K, for 14 atoms in the primitive cell and a Grüneisen parameter of 1.06, which is only guessed from Poisson's ratio, 0.13. No scattering of phonons was calculated."]}, "run_times": {"this_calculation": ["revPBE relaxation in a fixed cell for the elastic constants, 4 runs (14 atoms, 175 k-points): from 4 s (5 steps) to 6 s (4 steps) on 16 vCPUs (AMD EPYC), summing to 19 s."]}}